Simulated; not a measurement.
{"fragment": "CH2OH", "formula": "CH3O", "covered_by": "hfac*, 3 in the cell, or 1.7 a nm²", "abbreviations": {"hfac": "hexafluoroacetylacetonate, C5HO2F6"}, "face": "Rh(211)", "about": "Part of a network of reactions for the thermal atomic layer deposition of Rh on itself. The slab was cut from the crystal at rev-vdW-DF2's lattice (a = 3.811 Å), and is 8.4 Å thick, with its lowest 50% of atoms held. It has (111) terraces three atoms wide, between (100) steps. In rev-vdW-DF2's tests of this slab with Cl, CO and an adatom, a finer k-mesh than the energies' moved an energy of adsorption by up to 0.02 eV (1.3%), a wider cell (where the site was the same) by 0.006 eV (0.4%), and more held layers by 0.03 eV (1.7%), where the percentages are of those energies' mean size. The clean slab has no moment in rev-vdW-DF2, but r²SCAN+rVV10 has a magnetic state that is 2 meV an atom lower, which isn't used.", "method": "Plane-wave PAW DFT in our DFT code. rev-vdW-DF2 made the structures and vibrations, from starts that learned potentials proposed, and r²SCAN+rVV10, optB88-vdW and RPBE are single points on those structures. optB88-vdW is close kin to rev-vdW-DF2, so their agreement shows little. RPBE has no dispersion, so it binds large fragments too weakly, to the slab and to each other. A star marks what is adsorbed. Energies are electronic, with no zero-point energy unless they say so. PET-MAD ran with D3 dispersion. The slab is Rh120, with its lowest 60 atoms held, in a cell of 1.78 nm² by 27.5 Å, with a dipole correction. Its k-mesh is 2×2 shifted for structures and 2×2 shifted for energies, which are extrapolated from a Gaussian smearing of 0.2 eV. Each energy had a search for lower electronic states. rev-vdW-DF2's also tested for a magnet, and the other methods have spin only where it found one. In a bond or a structure the slab's atoms are marked (s) and the layer's (l), and z is from the slab's highest atom under the layer alone. Atoms count as bonded within 1.22 times the sum of their covalent radii plus 0.1 Å, and hollows of different stacking aren't told apart. Wavenumbers are with the slab held still, so by the reduced mass the stretch of a bond to one of its atoms is too low, by up to about half where that atom is much the lighter. The layer is held still too, so the stretch of a heavy atom's bond to one of its light atoms can be several times too low. The layer's copies are spectators, and whatever the equation names is added to them. Every structure has that same count, which stay whole on the slab but are arranged anew, and its energy is taken against the layer alone, as its own search arranged it, which needn't be the lowest way. What is added can squeeze the spectators into the rest of a small cell, which can cost more than on a wide face at this coverage. Only a metal atom that is added, bare or in a complex, may bond to spectators, and not if one of its ligands is their like. Any other bond to one counts as another species, and so as another step. Whether such a layer would form, or last at a process's temperature, isn't tested here.", "the_layer_alone_in_rev-vdW-DF2": {"copies_by_their_bonds": {"C to 1 Rh (×2); O to 1 Rh (×2)": 3}}, "known_errors": ["Against 9 binding energies of H, O and small molecules on Ru, Rh and Ir, derived from measurements, the mean absolute error was 0.33 eV (29% of the mean size) in rev-vdW-DF2, 0.49 (43%) in r²SCAN+rVV10, 0.33 (29%) in optB88-vdW and 0.29 (25%) in RPBE. In rev-vdW-DF2, all of them were too strong. RPBE's error is mostly that of NH₃ and two alkanes, which it binds too weakly or not at all. In rev-vdW-DF2, 7 differences between them of over 0.2 eV (0.61 on average) were 25% off, and 100% had the right sign. So rev-vdW-DF2 missed our pass mark (0.2 eV and 25%, with differences under 50% off and 85% right in sign). Trends between faces are barely tested. No measured case had a halogen, a precursor or a large ligand, or was on Mo or a compound.", "That check is of clean faces. Among spectators only two values were checked, water's binding among O on Ru and CO's barrier to burning among O on Rh (with 0.44 of a layer, against the measured 0.5), and the mean absolute error was 0.18 eV (20% of the mean size) in rev-vdW-DF2, 0.33 (37%) in r²SCAN+rVV10, 0.18 (21%) in optB88-vdW and 0.27 (30%) in RPBE. These are too few for a pass.", "A lower arrangement may exist. A fragment that is no step's reactant has seldom had such a start.", "Of 161 random states and tops on covered faces, a search twice as long from another seed found one lower by over 0.1 eV for 29 (18%), by 1.12 eV at most, and only a higher one for 25. It found one for 1 of the 2 that had none.", "In 14 random cases with no spin in the narrower cells, VASP's r²SCAN+rVV10 gave the saddles' heights over their two ends within 0.008 eV of this program's on average (1.0% of their mean size), and 0.04 eV at worst."], "search": "The learned potential PET-MAD relaxed 66 starts, and then 32 changes to the lowest. Some were set aside, as it bonded to a spectator (10 starts). Another learned potential relaxed the lowest again. DFT relaxed 4 of the proposed structures.", "reaction": "CH4(g) + H2O(g) → CH2OH* + 1.5 H2(g)", "its_energy_eV": {"covered": {"rev-vdW-DF2": 0.42, "r²SCAN+rVV10": 0.41, "optB88-vdW": 0.35, "RPBE": 1.26, "range": "0.91 eV, 149% of their mean size (0.07 eV without RPBE)", "signs": "agree"}, "clean": {"rev-vdW-DF2": 0.56, "r²SCAN+rVV10": 0.53, "optB88-vdW": 0.54, "RPBE": 1.35}}, "rise_from_the_clean_face_eV": {"rev-vdW-DF2": -0.14, "r²SCAN+rVV10": -0.12, "optB88-vdW": -0.19, "RPBE": -0.09, "range": "0.10 eV, 74% of their mean size (0.07 eV without RPBE)", "signs": "agree"}, "in_rev-vdW-DF2": {"bonded": "C to 1 Rh; O to 1 Rh", "bonded_on_the_clean_face": "C to 1 Rh; O to 1 Rh", "bonds_to_the_slab_Å": {"C1–Rh(s)": [2.04], "O4–Rh(s)": [2.18]}, "own_bonds_Å": {"C1–H2": 1.1, "C1–H3": 1.1, "C1–O4": 1.45, "O4–H5": 0.98}, "bader_charge_e": 0.0, "bader_charges_e": {"C1": 0.29, "H2": 0.06, "H3": 0.07, "O4": -1.02, "H5": 0.6}, "work_function_eV": {"the_layer_alone": 5.8, "with_it": 5.57}, "wavenumbers_cm-1": "91 149 162 320 491 577 607 862 1075 1117 1266 1383 2940 3030 3554", "to_the_nearest_spectators_Å": ["H5–F(l) 1.95", "H3–F(l) 2.99", "C1–O(l) 3.59"], "structure_Å": "C1 0.00 0.00 1.92; H2 0.99 -0.21 2.35; H3 -0.81 -0.56 2.41; O4 -0.31 1.41 2.03; H5 0.44 1.90 2.41; Rh(s) -0.04 -0.58 -0.04; Rh(s) -0.52 2.01 -0.06; F(l) 1.75 3.08 3.28; F(l) -3.23 -2.25 1.93; O(l) 0.38 -3.57 2.00"}, "notes": ["Some of the clean face's values are from a cell of another width."], "run_times": ["a search for a fragment's layers with the learned potential PET-MAD (218 atoms): 7,872 s on 16 vCPUs (AMD EPYC).", "anneals by molecular dynamics, and relaxations with a learned potential, and not DFT (162 atoms): 142 s on one shared H100.", "relaxations with a learned potential, and not DFT, 2 runs (162 to 167 atoms): 2 to 3 s each on one shared H100.", "rev-vdW-DF2 relaxation of a slab in our DFT code, 9 runs (162 to 167 atoms): 321 to 1,049 s each on 16 vCPUs (AMD EPYC, Intel Xeon).", "rev-vdW-DF2 single point on a slab in our DFT code, with a search for lower electronic states, 3 runs (162 to 167 atoms): 86 to 1,736 s each on 16 vCPUs (AMD EPYC, Intel Xeon).", "a search for a fragment's poses with the learned potential PET-MAD (125 atoms): 189 s on 16 vCPUs (AMD EPYC).", "a search for a fragment's poses among spectators with the learned potential PET-MAD (167 atoms): 1,100 s on 16 vCPUs (AMD EPYC).", "r²SCAN+rVV10 single point on a slab in our DFT code, with a search for lower electronic states, 2 runs (162 to 167 atoms): 499 to 538 s each on 16 vCPUs (AMD EPYC).", "optB88-vdW single point on a slab in our DFT code, with a search for lower electronic states, 2 runs (162 to 167 atoms): 151 to 333 s each on 16 vCPUs (AMD EPYC, Intel Xeon).", "RPBE single point on a slab in our DFT code, with a search for lower electronic states, 2 runs (162 to 167 atoms): 92 to 106 s each on 16 vCPUs (AMD EPYC).", "rev-vdW-DF2 force constants of an adsorbate by finite differences in our DFT code (167 atoms): 2,521 s on 16 vCPUs (Intel Xeon)."]}